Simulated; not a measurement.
{"formula": "C14H10Au2CuN6", "space_group": "P2_1/c", "property": "refractive index and optical absorption", "method": {"name": "r²SCAN+rVV10 by independent particles, moved to HSE06's gap, without excitons, local fields, phonons or spin–orbit coupling", "program": "dft", "known_error": "We have no test on magnets, and in our tests on 54 other crystals with direct gaps over 1.2 eV, it missed the refractive index measured below the gap by 3% on average."}, "notes": ["In a magnet one shift for all transitions is crude, and those within an ion's own shell, which colour many such crystals, are missing. Local fields would lower the index and the absorption most for light polarised perpendicular to its layers. In our tests on four layered semiconductors, that index less the one within the layers was 0.2 to 0.6 too high, so a large birefringence may be half the real one, and a small one many times too small or of the wrong sign. If p, d or f levels of Au form a band edge, spin–orbit coupling mixes them, which can brighten a weak or forbidden transition, though not one that parity forbids, and can shrink the spread between polarisations.", "The onsets share the error of HSE06's gap. In our tests on 44 magnetic insulators of 3d metals, HSE06 missed the measured gap, mostly an edge of absorption, by 0.7 eV on average, and was usually too wide.", "The remaining notes are on the crystal's structure and ground state.", "Without a U, the gap in r²SCAN+rVV10 of a compound with moments on an open d shell can be several times too narrow.", "r²SCAN+rVV10 can choose the wrong magnetic order, or give one to a crystal that really has none."], "caution": "Some of these results are doubtful; see the notes after them.", "structure": {"cell": {"a": 7.236, "b": 13.611, "c": 8.166, "beta": 91.22}, "sites": [["Cu", "2a", 0, 0, 0], ["Au", "4e", 0.4533, 0.2511, 0.2337], ["C", "4e", 0.1153, 0.0869, 0.6923], ["C", "4e", 0.1864, 0.0914, 0.5361], ["C", "4e", 0.195, 0.5767, 0.2178], ["C", "4e", 0.27, 0.5775, 0.0634], ["C", "4e", 0.2649, 0.0078, 0.4701], ["C", "4e", 0.2679, 0.1629, 0.1312], ["C", "4e", 0.3564, 0.6652, 0.6595], ["N", "4e", 0.1185, 0.0042, 0.7805], ["N", "4e", 0.1584, 0.1097, 0.0755], ["N", "4e", 0.2406, 0.6184, 0.5972], ["H", "4e", 0.0508, 0.1499, 0.7487], ["H", "4e", 0.1773, 0.1594, 0.4676], ["H", "4e", 0.1939, 0.6415, 0.2948], ["H", "4e", 0.3288, 0.6448, 0.0163], ["H", "4e", 0.3189, 0.0083, 0.3474]], "relaxed_in": "r²SCAN+rVV10", "starting_structure": "a measured one from the Crystallography Open Database"}, "values": {"refractive_index_at_long_wavelengths": 1.76, "electronic_permittivity": 3.1, "refractive_index_at_589_nm": 1.79, "refractive_index_at_589_nm_by_polarisation": {"along a": 1.74, "along c": 1.79, "along b": 1.84}, "birefringence_at_long_wavelengths": 0.096, "birefringence_at_589_nm": 0.105, "abbe_number": 34, "onset_of_direct_absorption_at_1_per_μm_eV": 4.58, "onset_above_band_gap_eV": 0.61, "onset_of_direct_absorption_at_10_per_μm_eV": 5.8, "direct_absorption_at_589_nm_per_μm": 0, "efficiency_of_an_ideal_solar_cell_0.5_μm_thick_by_direct_absorption_percent": 0.0}, "ground_state": {"method": "r²SCAN+rVV10", "program": "dft", "energy_above_hull_meV_per_atom": 299, "magnetic_order": "ferromagnetic", "kind_of_order_is_decided_in_this_method": false}, "notes_on_the_results": {"notes": ["Every transition is moved up by 1.95 eV, which makes the least direct gap 3.96 eV, as in HSE06. That is also its band gap.", "The transition across r²SCAN+rVV10's least direct gap, at Γ, is forbidden or nearly so: its Kane energy 2|p|²/m is under 0.01 eV. The first transition at that point whose mean Kane energy is 1 eV or more lies 1.81 eV higher.", "Direct absorption that is under 1 per μm, but can still matter in a thick piece, begins at the least direct gap of 3.96 eV.", "Some polarisation reaches 1 per μm at 4.54 eV, but from 4.99 to 5.16 eV none does, and only at 5.34 eV do they all. The first polarisation lies at 17° from a and the last along b, 90° apart. In between, the strongest absorption falls back to 0.23 per μm, at 5.06 eV.", "Up to 11 eV, the mean ε₂, smoothed by 0.1 eV, has peaks of 2.5 at 6.0 eV, 4.6 at 7.1 eV and 4.6 at 8.0 eV.", "A weaker band lies below the main absorption, and the onset at 1 per μm may be either's.", "The remaining notes are on the crystal's structure and ground state.", "Its volume ends 6% smaller than in the measured structure from which it began. The calculation leaves out thermal and zero-point expansion.", "The magnetic order is undecided, since the lowest states are too close to rank with confidence. The spins lie 7.2 Å or more apart and hardly couple, so they would be paramagnetic at all but the lowest temperatures."]}, "run_times": {"this_property": ["HSE06 single point with band energies (66 atoms, 12 k-points, bands at 9 k-points, spin-polarised): 95 s on 32 vCPUs (Intel Xeon).", "r²SCAN+rVV10 single point with independent-particle optics (66 atoms, 48 k-points, 24-point k-mesh for the optics, 334 bands, k·p interpolation between the k-points, spin-polarised): 2.4 min on 16 vCPUs (AMD EPYC).", "r²SCAN+rVV10 single point with independent-particle optics (66 atoms, 48 k-points, 1 k-point for the optics, 90 empty bands, spin-polarised): 2.5 min on 16 vCPUs (AMD EPYC).", "Together these used 2.1 vCPU-hours."]}}